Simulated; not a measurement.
{"formula": "AuTiS2", "space_group": "R-3m", "property": "Bader charges", "method": {"name": "r²SCAN, with Bader's analysis of the density", "program": "our DFT code", "known_error": "In our tests on over 100 crystals, our DFT code's and VASP's mean charges of an element differed by 0.01 e in the median, and by about 0.3 e at most, in perchlorates, where our DFT code's match a calculation with all the electrons."}, "notes": ["A Bader charge is not an oxidation state: in a salt it's usually smaller, and in an alloy it also counts how the atoms share the space.", "Our own script averages the atoms' charges, and gives any maximum of the density on a bond between two like atoms of a non-metal or metalloid to those atoms.", "Electrons between the atoms, as in an electride, count as an atom's unless the density has a maximum there.", "The values leave out spin–orbit coupling."], "values": {"mean_charges_e": {"Au": 0.17, "Ti": 1.73, "S": -0.95}, "mean_basin_volumes_Å3": {"Au": 24.1, "Ti": 9.1, "S": 21.1}}, "structure": {"cell": {"a": 3.403, "c": 22.563}, "sites": [["Au", "3a", 0, 0, 0], ["Ti", "3b", 0, 0, 0.5], ["S", "6c", 0, 0, 0.1031]], "relaxed_in": "r²SCAN", "starting_structure": "a calculated one from the Alexandria database"}, "ground_state": {"method": "r²SCAN", "program": "our DFT code", "energy_above_hull_meV_per_atom": 61, "magnetic_order": "none"}, "run_times": {"this_property": ["Our DFT code, r²SCAN single point with Bader charges (4 atoms, 3,200 k-points): 23 s on 4 vCPUs (AMD EPYC)."]}}